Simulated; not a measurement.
{"formula": "Y8Sn3GeTe4", "space_group": "R-3m", "property": "orbital make-up of the electronic states", "method": {"name": "r²SCAN+rVV10, with Löwdin's projections of the states", "program": "our DFT code", "known_error": "In our tests on 61 crystals, our DFT code and VASP agreed within 0.05 eV on a centre and 1 point on a share nine times in ten, but another choice of orbitals often changes a share by 10 to 60% of itself, and typically moves a centre by 0.1 eV, or by 0.3 for an early metal's d and 0.7 for a metal's p."}, "notes": ["Our DFT code projects the states on free atoms' orbitals, made orthogonal by Löwdin's method, and our own script averages over energy, so counts and shares are approximate.", "A shell's centre is the mean energy of the middle 80% of its filled states, over all its element's atoms, and its marks are the means around their 10% and 90% points. Its count includes its share of the bonds, so a formally empty shell has one too.", "Energies are from the Fermi level, and states are counted down to −17 eV. A shell may have gaps between its marks, so its centre is a mean and needn't be a level. Weight in a distant band can pull a mark far out, and the centre too.", "Densities of states are of both spins, and are converged to about 5%, except beside narrow peaks and in dips. Those at the Fermi level are averaged over about 0.1 eV, so beside a steep edge they take in its tail.", "The rest of the states lies in shells that aren't named, such as most elements' outer s, or in no orbital, as between the atoms. Most metals' empty p shells aren't projected on, so their neighbours' counts and shares take in part of that weight.", "The d shell of Y is wide enough to take in part of the neighbours' states, so its weight in the filled states and at the Fermi level can be too high.", "These states are calculated without spin–orbit coupling, which would split Sn 5p and Te 5p."], "caution": "The crystal's structure or ground state is in some doubt; see the notes after the results.", "values": {"filled_shells": {"Y 4d": {"electrons_per_atom": 2.0, "centre_eV": -2.36, "lower_mark_eV": null, "upper_mark_eV": -0.6}, "Sn 5s": {"electrons_per_atom": 1.4, "centre_eV": -7.02, "lower_mark_eV": -7.4, "upper_mark_eV": -5.8}, "Sn 5p": {"electrons_per_atom": 3.2, "centre_eV": -1.36, "lower_mark_eV": -3.0, "upper_mark_eV": -0.5}, "Ge 4s": {"electrons_per_atom": 1.4, "centre_eV": -7.89, "lower_mark_eV": -8.1, "upper_mark_eV": -6.7}, "Ge 4p": {"electrons_per_atom": 3.3, "centre_eV": -1.46, "lower_mark_eV": -2.8, "upper_mark_eV": -0.7}, "Te 5s": {"electrons_per_atom": 1.7, "centre_eV": -11.96, "lower_mark_eV": -12.3, "upper_mark_eV": -11.3}, "Te 5p": {"electrons_per_atom": 4.6, "centre_eV": -3.63, "lower_mark_eV": -4.6, "upper_mark_eV": -2.3}}, "states_at_the_fermi_level_per_eV_per_atom": 0.14, "mean_states_per_eV_per_atom_in_ranges_from_the_fermi_level": {"−1.5 to 0 eV": 0.68, "−0.3 to 0 eV": 0.19, "0 to 0.3 eV": 0.13, "0 to 1.5 eV": 0.31}, "shares_at_the_fermi_level_percent": {"Y 4d": 57, "Sn 5p": 24, "Te 5p": 11, "Ge 4p": 5, "the rest": 3}, "states_at_the_fermi_level_per_eV_per_atom_of_its_element": {"Y 4d": 0.16, "Sn 5s": 0.0, "Sn 5p": 0.18, "Ge 4s": 0.0, "Ge 4p": 0.11, "Te 5s": 0.001, "Te 5p": 0.058}}, "structure": {"cell": {"a": 8.687, "c": 21.457}, "sites": [["Y", "6c", 0, 0, 0.2455], ["Y", "18h", 0.1621, 0.8379, 0.5763], ["Sn", "9d", 0.5, 0, 0.5], ["Ge", "3b", 0, 0, 0.5], ["Te", "3a", 0, 0, 0], ["Te", "9e", 0.5, 0, 0]], "relaxed_in": "r²SCAN+rVV10", "starting_structure": "a calculated one from the Alexandria database"}, "ground_state": {"method": "r²SCAN+rVV10", "program": "our DFT code", "energy_above_hull_meV_per_atom": 16, "magnetic_order": "none"}, "notes_on_the_results": {"notes": ["Part of Y 4d lies far down, among the s bands, which pull its lower mark down to −7.2 eV, so that isn't given as a value.", "Within 1.5 eV of the Fermi level the density of states, per eV and atom and averaged over about 0.1 eV, is highest (0.98) at −1.30 eV. It stays above half of that from −2.12 to −0.43 eV, which reaches beyond those 1.5 eV. Within 1.5 eV of the Fermi level it is lowest (0.11) at +0.05 eV.", "The remaining notes are on the crystal's structure and ground state.", "The ground state's bands, in r²SCAN+rVV10, touch or overlap only slightly, and that functional can close a real gap."]}, "run_times": {"this_property": ["Our DFT code, r²SCAN+rVV10 single point with density of states (16 atoms, 5×5×5 k-mesh, 10×10×10 k-mesh for the density of states): 59 s on 16 vCPUs (AMD EPYC)."]}}